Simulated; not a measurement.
{"formula": "Ca3BN3", "space_group": "P4/mmm", "property": "point defect", "of": {"defect": "Be on B's site"}, "method": {"name": "HSE06 supercell at one k-point, with the atoms held where r²SCAN left them after a search in PBEsol, and corrected for its size", "program": "VASP 6.6.1, with our DFT code for the band gap and the permittivities, and pydefect 0.10.1 for the correction", "known_error": "Only two deep acceptors' levels were checked, which were 0.06 and 0.13 eV deeper than measured."}, "notes": ["Charges from +1 to −1 were calculated, in a supercell of 56 atoms whose images lie 10.0 Å apart. There, at one mean-value k-point, away from Γ, VASP relaxed six defect structures with PBEsol, and then, with r²SCAN, the best at each charge that the defect held. A relaxation stops, often at its first step in the second functional, once it is predicted to gain under 4 meV more in the first or 8 meV in the second, and that gain is counted. One that runs out of steps may have up to 50 meV left. The size correction (after Kumagai and Oba) uses a static permittivity of 14.7 to 16.2 by axis.", "Only the nearest neighbours are listed, so longer bonds may be left out.", "A shallow level's depth isn't the hybrid's own, since the model takes its mass and permittivity from the study in r²SCAN."], "caution": "Some of these results are doubtful; see the notes after them.", "structure": {"cell": {"a": 3.548, "c": 8.108}, "sites": [["Ca", "1a", 0, 0, 0], ["Ca", "2h", 0.5, 0.5, 0.2771], ["B", "1b", 0, 0, 0.5], ["N", "1c", 0.5, 0.5, 0], ["N", "2g", 0, 0, 0.334]], "relaxed_in": "r²SCAN", "starting_structure": "a measured one from the Crystallography Open Database"}, "values": {"host_band_gap_eV": 1.33, "stable_charges": [0, -1], "transition_levels": [{"charges": "0/-1", "above_valence_band_eV": 0.05, "below_conduction_band_eV": 1.28, "kind": "shallow acceptor"}]}, "ground_state": {"method": "r²SCAN", "program": "our DFT code", "energy_above_hull_meV_per_atom": 0, "magnetic_order": "none"}, "notes_on_the_results": {"notes": ["VASP then ran HSE06 on two of the defect's structures and on the perfect cell, with the atoms held. Those are the states that were stable in r²SCAN or might become so, and the hybrid hasn't tested any other charge. The valence-band top is the perfect cell's highest level, moved by r²SCAN's step from its k-point to the true top, and the gap of 1.3 eV is HSE06's by our DFT code.", "As the Fermi level rises through the gap, the defect's charge goes from 0 to −1. (0/−1) is shallow: no deeper state of its hole was found, and a hydrogen-like model with a calculated band mass of 0.88 free-electron masses binds it by roughly 0.049 eV. No positive state was found to be stable in the gap.", "Counting from the valence-band top, the study from r²SCAN's energies, in the same gap, has (0/−1) shallow, about 0.049 eV from the valence-band top by a hydrogen-like model.", "At a charge of −1, it has 2 N at 1.51 Å, where B had 2 N at 1.35 Å.", "In HSE06 some of the charge is in a band at a charge of 0, so that state is left out.", "These further numbers aren't settled. A state at a charge of 0 isn't counted, since some of the charge is in a band. If it is counted, then by HSE06's own states, at 0 and −1, (0/−1) lies 0.16 eV above the valence-band top. The energy of so spread a hole depends on the cell. At its one k-point, the perfect crystal's highest filled level lies 0.15 eV below the valence-band top, and the hole gains up to 0.16 eV by exchange with itself.", "The remaining notes are on the crystal's structure and ground state.", "At its size, the gap in r²SCAN is typically 20 to 40% too narrow, by our tests, and can be under half the real one."]}, "run_times": {"this_property": ["Our DFT code, r²SCAN single point (7 atoms, 100 k-points): 6 s on 4 vCPUs (AMD EPYC).", "Our DFT code, HSE06 single point (7 atoms, 144 k-points): 15 s on 16 vCPUs (AMD EPYC).", "Our DFT code, r²SCAN single point with band energies (7 atoms, 216 k-points, bands at 4 k-points): 6 s on 4 vCPUs (AMD EPYC).", "Our DFT code, r²SCAN DFPT Γ-point phonons, permittivity and Born charges with their ground state (7 atoms, 216 k-points, further k-points of its own for the field's response): 26 s on 16 vCPUs (AMD EPYC).", "pydefect, finite-size charge corrections, 6 runs: 2 to 3 s each on 4 vCPUs (AMD EPYC), summing to 14 s.", "Its runs, timed or not, include those on the perfect crystal, and the semilocal search for the defect's structures."]}}